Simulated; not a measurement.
{"material": "monolayer PdS₂ on TaS₂", "family": "contacts to monolayer semiconductors", "design": {"channel": "PdS2", "contact": "TaS2", "face": null}, "system": "monolayer PdS₂ on TaS₂", "channel": "PdS₂", "contact": "TaS₂", "contact_structure": "2H", "contact_face": "(0001)", "method": "One unstrained sheet on a slab of the contact, relaxed in r²SCAN+rVV10 by our DFT code, with 0.1 eV of Gaussian smearing, from a structure that the learned potential PET-MAD had chosen and relaxed. The free sheet's HSE06 band edges, with spin–orbit shifts from r²SCAN in VASP, are placed by the electrostatic potential at the sheet's innermost atoms. The values are the cells' weighted mean.", "check_against_measurements": {"summary": "Against published spectra of 18 monolayers on clean conductors (such as those of Bruix et al.), hole barriers were 0.20 eV off (root mean square, and 0.64 at worst), and the change from one channel to another 0.13 eV off, while three monolayer transistors' electron barriers (Xing et al. and Liu et al.) were 0.16 to 0.63 eV under the calculated ones. The change from one contact to another is much less sure: in those spectra it was 0.23 eV off, no better than predicting no change (0.20), and in devices, mostly of thicker flakes that were calculated as one sheet, it was 0.34 eV off against 0.42, a gain that rests on one laboratory's series, with only 5 of 14 large calculated changes measured at half their size or more. One more measured contact gave no result, as its relaxation didn't settle. A later comparison, with one spectrum each of MoSSe, WSSe, PtTe₂, phosphorene, arsenene and PbI₂ (such as that of Sakano et al.), was worse: their hole barriers were 0.38 eV off (0.73 for phosphorene), and a change of channel 0.41 eV, against 0.73 for predicting none. Beyond those, only the dichalcogenides of Mo and W, PtSe₂, InSe and GaSe were compared. The other properties, the metallic compounds and most of the other contacts weren't.", "properties": {"electron barrier": {"bar": "missed, with an error of 0.23 eV in a change of contact in spectra, against 0.20 for predicting no change, though it met the bar in devices and, over all the spectra, for a change of channel", "least_change_taken_as_resolved": "0.45 eV"}, "hole barrier": {"bar": "missed, with an error of 0.23 eV in a change of contact in spectra, against 0.20 for predicting no change, though it met the bar in devices and, over all the spectra, for a change of channel", "least_change_taken_as_resolved": "0.45 eV"}}, "failed": {"a barrier's change between two contacts, against spectra": "an error in a change of 0.23 eV, against a bar of 0.40 and 0.20 for predicting no change, though it beat that against devices"}}, "limits": "This is an ideal, clean and static contact to an undoped sheet, unlike a metal that is evaporated straight onto one. The free sheet's edges are moved rigidly, which leaves out the contact's screening of the gap and the mixing of their states. Barriers read from transistors can be far lower. Only pure Fe, Co and Ni have spin, and no charge density wave is looked for, though a contact's free top layer can relax into one. The sheet can shift one thin slab's work function by up to about 0.3 eV.", "definitions": "The electron barrier is the sheet's conduction edge less the Fermi level, and the hole barrier the Fermi level less its valence edge. The spacing is between the two facing planes of atoms. The work of separation parts the two without letting either relax.", "free_sheet": {"structure": "pentagonal", "lattice_A": [5.407, 5.526], "ionisation_energy_eV": 6.224, "electron_affinity_eV": 3.987}, "values": {"electron_barrier_eV": 1.605, "hole_barrier_eV": 0.632, "work_function_of_slab_underside_eV": 6.123, "vacuum_level_change_on_adding_sheet_eV": -0.505, "rigid_work_of_separation_J_per_m2": 0.302, "spacing_between_outer_planes_A": 3.062}, "cells": [{"contact_thickness": "2 layers", "contact_strains": [0.0332, 0.0079], "area_A2": 149.4, "weight": 0.608, "values": {"electron_barrier_eV": 1.604, "hole_barrier_eV": 0.633, "work_function_of_slab_underside_eV": 6.169, "vacuum_level_change_on_adding_sheet_eV": -0.553, "rigid_work_of_separation_J_per_m2": 0.284, "spacing_between_outer_planes_A": 3.103}, "largest_force_eV_per_A": 0.028, "structure_from_learned_potential": {"cell_A": [[-10.814, 5.526, 0.0], [-5.407, -11.052, 0.0], [0.0, 0.0, 27.751]], "symbols": ["S", "S", "Pd", "Pd", "S", "S", "S", "S", "Pd", "Pd", "S", "S", "S", "S", "Pd", "Pd", "S", "S", "S", "S", "Pd", "Pd", "S", "S", "S", "S", "Pd", "Pd", "S", "S", "S", "S", "S", "S", "S", "S", "S", "S", "S", "S", "S", "S", "S", "S", "S", "Ta", "Ta", "Ta", "Ta", "Ta", "Ta", "Ta", "Ta", "Ta", "Ta", "Ta", "Ta", "Ta", "Ta", "Ta", "S", "S", "S", "S", "S", "S", "S", "S", "S", "S", "S", "S", "S", "S", "S", "S", "S", "S", "S", "S", "S", "S", "S", "S", "S", "S", "S", "S", "S", "S", "Ta", "Ta", "Ta", "Ta", "Ta", "Ta", "Ta", "Ta", "Ta", "Ta", "Ta", "Ta", "Ta", "Ta", "Ta", "S", "S", "S", "S", "S", "S", "S", "S", "S", "S", "S", "S", "S", "S", "S"], "positions_A": [[-19.156, -4.975, 20.686], [-17.562, -2.232, 20.65], [-17.027, -4.378, 19.955], [-14.328, -1.612, 19.972], [-16.485, -0.984, 19.373], [-14.88, -3.764, 19.289], [-19.182, 0.525, 20.751], [-17.584, 3.309, 20.748], [-17.032, 1.151, 20.086], [-14.321, 3.917, 20.068], [-16.481, 4.521, 19.456], [-14.887, 1.77, 19.456], [-13.797, -4.978, 20.598], [-12.179, -2.228, 20.635], [-11.625, -4.384, 19.997], [-8.912, -1.623, 20.049], [-11.044, -1.02, 19.373], [-9.44, -3.8, 19.428], [-13.758, 0.523, 20.684], [-12.152, 3.302, 20.665], [-11.619, 1.14, 19.992], [-8.933, 3.91, 19.962], [-11.095, 4.499, 19.319], [-9.466, 1.74, 19.351], [-8.388, 0.548, 20.683], [-6.8, 3.313, 20.702], [-6.226, 1.154, 20.064], [-3.51, 3.902, 20.054], [-5.668, 4.5, 19.42], [-4.074, 1.75, 19.415], [0.026, -0.061, 16.222], [-3.232, -1.189, 16.268], [-3.965, -4.528, 16.198], [-4.679, -7.82, 16.197], [-5.759, 1.029, 16.261], [-6.49, -2.313, 16.228], [-7.214, -5.606, 16.207], [-7.907, -8.912, 16.229], [-8.274, 3.247, 16.252], [-9.007, -0.102, 16.247], [-9.743, -3.393, 16.182], [-10.429, -6.698, 16.202], [-11.525, 2.124, 16.26], [-12.273, -1.197, 16.194], [-12.964, -4.495, 16.212], [-1.921, 0.273, 14.714], [-5.16, -0.829, 14.73], [-5.886, -4.145, 14.677], [-6.608, -7.458, 14.675], [-7.69, 1.38, 14.73], [-8.4, -1.932, 14.684], [-9.122, -5.246, 14.661], [-9.84, -8.572, 14.705], [-10.205, 3.589, 14.719], [-10.924, 0.28, 14.708], [-11.66, -3.037, 14.657], [-12.371, -6.355, 14.692], [-2.635, -3.035, 14.72], [-3.362, -6.36, 14.653], [-14.884, -4.145, 14.671], [-0.002, -0.101, 13.169], [-3.244, -1.193, 13.192], [-3.951, -4.488, 13.148], [-4.686, -7.83, 13.134], [-5.767, 1.011, 13.194], [-6.47, -2.283, 13.162], [-7.199, -5.612, 13.137], [-7.929, -8.942, 13.163], [-8.289, 3.217, 13.183], [-9.002, -0.074, 13.175], [-9.721, -3.394, 13.132], [-10.451, -6.733, 13.152], [-11.529, 2.129, 13.187], [-12.237, -1.176, 13.137], [-12.97, -4.52, 13.139], [-1.322, -1.474, 10.067], [-4.566, -2.579, 10.067], [-5.287, -5.894, 10.067], [-6.008, -9.21, 10.067], [-7.089, -0.368, 10.067], [-7.81, -3.684, 10.067], [-8.531, -7.0, 10.067], [-3.845, 0.737, 10.067], [-9.612, 1.842, 10.067], [-10.333, -1.474, 10.067], [-11.054, -4.789, 10.067], [-6.368, 2.947, 10.067], [-12.857, 0.737, 10.067], [-13.578, -2.579, 10.067], [-14.298, -5.894, 10.067], [-1.922, 0.368, 8.542], [-5.167, -0.737, 8.542], [-5.888, -4.052, 8.542], [-6.608, -7.368, 8.542], [-7.69, 1.474, 8.542], [-8.411, -1.842, 8.542], [-9.132, -5.158, 8.542], [-9.853, -8.473, 8.542], [-10.213, 3.684, 8.542], [-10.934, 0.368, 8.542], [-11.655, -2.947, 8.542], [-12.376, -6.263, 8.542], [-2.643, -2.947, 8.542], [-3.364, -6.263, 8.542], [-14.899, -4.052, 8.542], [-1.322, -1.474, 7.0], [-4.566, -2.579, 7.0], [-5.287, -5.894, 7.0], [-6.008, -9.21, 7.0], [-7.089, -0.368, 7.0], [-7.81, -3.684, 7.0], [-8.531, -7.0, 7.0], [-3.845, 0.737, 7.0], [-9.612, 1.842, 7.0], [-10.333, -1.474, 7.0], [-11.054, -4.789, 7.0], [-6.368, 2.947, 7.0], [-12.857, 0.737, 7.0], [-13.578, -2.579, 7.0], [-14.298, -5.894, 7.0]]}, "structure_after_dft": {"cell_A": [[-10.814, 5.526, 0.0], [-5.407, -11.052, 0.0], [0.0, 0.0, 27.751]], "symbols": ["S", "S", "Pd", "Pd", "S", "S", "S", "S", "Pd", "Pd", "S", "S", "S", "S", "Pd", "Pd", "S", "S", "S", "S", "Pd", "Pd", "S", "S", "S", "S", "Pd", "Pd", "S", "S", "S", "S", "S", "S", "S", "S", "S", "S", "S", "S", "S", "S", "S", "S", "S", "Ta", "Ta", "Ta", "Ta", "Ta", "Ta", "Ta", "Ta", "Ta", "Ta", "Ta", "Ta", "Ta", "Ta", "Ta", "S", "S", "S", "S", "S", "S", "S", "S", "S", "S", "S", "S", "S", "S", "S", "S", "S", "S", "S", "S", "S", "S", "S", "S", "S", "S", "S", "S", "S", "S", "Ta", "Ta", "Ta", "Ta", "Ta", "Ta", "Ta", "Ta", "Ta", "Ta", "Ta", "Ta", "Ta", "Ta", "Ta", "S", "S", "S", "S", "S", "S", "S", "S", "S", "S", "S", "S", "S", "S", "S"], "positions_A": [[-19.147, -4.978, 20.605], [-17.562, -2.239, 20.549], [-17.027, -4.381, 19.862], [-14.323, -1.612, 19.856], [-16.482, -0.978, 19.278], [-14.882, -3.766, 19.197], [-19.166, 0.513, 20.662], [-17.58, 3.302, 20.662], [-17.028, 1.153, 19.99], [-14.311, 3.922, 19.987], [-16.47, 4.531, 19.384], [-14.89, 1.785, 19.364], [-13.793, -4.977, 20.514], [-12.183, -2.231, 20.515], [-11.624, -4.386, 19.91], [-8.902, -1.623, 19.967], [-11.025, -1.012, 19.275], [-9.441, -3.796, 19.36], [-13.753, 0.515, 20.565], [-12.154, 3.289, 20.593], [-11.617, 1.14, 19.9], [-8.928, 3.911, 19.893], [-11.091, 4.493, 19.25], [-9.462, 1.746, 19.283], [-8.384, 0.54, 20.612], [-6.807, 3.305, 20.645], [-6.228, 1.155, 20.001], [-3.506, 3.902, 19.966], [-5.671, 4.496, 19.357], [-4.081, 1.753, 19.343], [-0.0, 0.016, 16.214], [-3.259, -1.135, 16.281], [-3.974, -4.518, 16.153], [-4.702, -7.79, 16.171], [-5.772, 1.066, 16.241], [-6.509, -2.25, 16.25], [-7.23, -5.561, 16.17], [-7.909, -8.868, 16.215], [-8.278, 3.276, 16.203], [-9.032, -0.054, 16.226], [-9.768, -3.315, 16.186], [-10.43, -6.673, 16.155], [-11.541, 2.168, 16.209], [-12.284, -1.156, 16.181], [-12.976, -4.444, 16.237], [-1.951, 0.278, 14.695], [-5.162, -0.814, 14.705], [-5.913, -4.01, 14.664], [-6.618, -7.424, 14.656], [-7.677, 1.388, 14.7], [-8.387, -1.912, 14.669], [-9.169, -5.131, 14.643], [-9.849, -8.567, 14.681], [-10.227, 3.713, 14.691], [-10.942, 0.298, 14.688], [-11.682, -3.033, 14.639], [-12.409, -6.223, 14.665], [-2.696, -2.917, 14.692], [-3.364, -6.359, 14.628], [-14.853, -4.131, 14.646], [-0.03, -0.02, 13.135], [-3.266, -1.13, 13.139], [-3.961, -4.469, 13.15], [-4.713, -7.791, 13.114], [-5.778, 1.054, 13.163], [-6.491, -2.216, 13.117], [-7.211, -5.56, 13.15], [-7.93, -8.894, 13.151], [-8.294, 3.25, 13.188], [-9.026, -0.029, 13.161], [-9.745, -3.312, 13.101], [-10.451, -6.702, 13.159], [-11.543, 2.176, 13.198], [-12.245, -1.133, 13.117], [-12.981, -4.461, 13.08], [-1.322, -1.474, 10.152], [-4.566, -2.579, 10.152], [-5.287, -5.894, 10.152], [-6.008, -9.21, 10.152], [-7.089, -0.368, 10.152], [-7.81, -3.684, 10.152], [-8.531, -7.0, 10.152], [-3.845, 0.737, 10.152], [-9.612, 1.842, 10.152], [-10.333, -1.474, 10.152], [-11.054, -4.789, 10.152], [-6.368, 2.947, 10.152], [-12.857, 0.737, 10.152], [-13.578, -2.579, 10.152], [-14.298, -5.894, 10.152], [-1.922, 0.368, 8.624], [-5.167, -0.737, 8.624], [-5.888, -4.052, 8.624], [-6.608, -7.368, 8.624], [-7.69, 1.474, 8.624], [-8.411, -1.842, 8.624], [-9.132, -5.158, 8.624], [-9.853, -8.473, 8.624], [-10.213, 3.684, 8.624], [-10.934, 0.368, 8.624], [-11.655, -2.947, 8.624], [-12.376, -6.263, 8.624], [-2.643, -2.947, 8.624], [-3.364, -6.263, 8.624], [-14.899, -4.052, 8.624], [-1.322, -1.474, 7.086], [-4.566, -2.579, 7.086], [-5.287, -5.894, 7.086], [-6.008, -9.21, 7.086], [-7.089, -0.368, 7.086], [-7.81, -3.684, 7.086], [-8.531, -7.0, 7.086], [-3.845, 0.737, 7.086], [-9.612, 1.842, 7.086], [-10.333, -1.474, 7.086], [-11.054, -4.789, 7.086], [-6.368, 2.947, 7.086], [-12.857, 0.737, 7.086], [-13.578, -2.579, 7.086], [-14.298, -5.894, 7.086]]}}, {"contact_thickness": "2 layers", "contact_strains": [-0.0238, -0.0399], "area_A2": 89.64, "weight": 0.392, "values": {"electron_barrier_eV": 1.607, "hole_barrier_eV": 0.63, "work_function_of_slab_underside_eV": 6.052, "vacuum_level_change_on_adding_sheet_eV": -0.43, "rigid_work_of_separation_J_per_m2": 0.329, "spacing_between_outer_planes_A": 2.999}, "largest_force_eV_per_A": 0.008, "structure_from_learned_potential": {"cell_A": [[0.0, 5.526, 0.0], [-16.221, 0.0, 0.0], [0.0, 0.0, 28.031]], "symbols": ["S", "S", "Pd", "Pd", "S", "S", "S", "S", "Pd", "Pd", "S", "S", "S", "S", "Pd", "Pd", "S", "S", "S", "S", "S", "S", "S", "S", "S", "S", "S", "S", "Ta", "Ta", "Ta", "Ta", "Ta", "Ta", "Ta", "Ta", "Ta", "Ta", "S", "S", "S", "S", "S", "S", "S", "S", "S", "S", "S", "S", "S", "S", "S", "S", "S", "S", "S", "S", "Ta", "Ta", "Ta", "Ta", "Ta", "Ta", "Ta", "Ta", "Ta", "Ta", "S", "S", "S", "S", "S", "S", "S", "S", "S", "S"], "positions_A": [[-13.628, 3.274, 20.926], [-12.028, 6.028, 20.959], [-11.465, 3.874, 20.303], [-8.76, 6.631, 20.362], [-10.901, 7.236, 19.694], [-9.294, 4.47, 19.712], [-8.219, 3.262, 21.031], [-6.606, 6.028, 21.023], [-6.072, 3.871, 20.352], [-3.367, 6.638, 20.272], [-5.539, 7.238, 19.697], [-3.936, 4.475, 19.668], [-2.798, 3.264, 20.922], [-1.204, 6.038, 20.896], [-0.654, 3.883, 20.243], [2.049, 6.645, 20.268], [-0.096, 7.256, 19.615], [1.505, 4.491, 19.625], [-1.63, 2.853, 16.548], [-0.008, 0.078, 16.545], [-4.865, 2.854, 16.56], [-3.241, 0.099, 16.547], [-8.12, 2.849, 16.576], [-6.497, 0.085, 16.575], [-11.373, 2.863, 16.551], [-9.751, 0.095, 16.562], [-14.609, 2.841, 16.548], [-12.988, 0.089, 16.553], [-3.253, 1.94, 14.958], [-1.632, 4.697, 14.955], [-6.499, 1.936, 14.985], [-4.876, 4.704, 14.976], [-9.742, 1.942, 14.977], [-8.121, 4.699, 14.987], [-12.986, 1.934, 14.961], [-11.366, 4.705, 14.962], [-16.232, 1.931, 14.959], [-14.606, 4.694, 14.96], [-1.63, 2.849, 13.367], [-0.005, 0.084, 13.369], [-4.885, 2.856, 13.384], [-3.259, 0.088, 13.373], [-8.115, 2.856, 13.394], [-6.501, 0.092, 13.394], [-11.357, 2.852, 13.376], [-9.732, 0.093, 13.386], [-14.606, 2.847, 13.371], [-12.984, 0.087, 13.371], [-1.622, 0.921, 10.179], [0.0, 3.684, 10.179], [-4.866, 0.921, 10.179], [-3.244, 3.684, 10.179], [-8.11, 0.921, 10.179], [-6.488, 3.684, 10.179], [-11.355, 0.921, 10.179], [-9.733, 3.684, 10.179], [-14.599, 0.921, 10.179], [-12.977, 3.684, 10.179], [-3.244, 1.842, 8.593], [-1.622, 4.605, 8.593], [-6.488, 1.842, 8.593], [-4.866, 4.605, 8.593], [-9.733, 1.842, 8.593], [-8.11, 4.605, 8.593], [-12.977, 1.842, 8.593], [-11.355, 4.605, 8.593], [-16.221, 1.842, 8.593], [-14.599, 4.605, 8.593], [-1.622, 0.921, 7.0], [0.0, 3.684, 7.0], [-4.866, 0.921, 7.0], [-3.244, 3.684, 7.0], [-8.11, 0.921, 7.0], [-6.488, 3.684, 7.0], [-11.355, 0.921, 7.0], [-9.733, 3.684, 7.0], [-14.599, 0.921, 7.0], [-12.977, 3.684, 7.0]]}, "structure_after_dft": {"cell_A": [[0.0, 5.526, 0.0], [-16.221, 0.0, 0.0], [0.0, 0.0, 28.031]], "symbols": ["S", "S", "Pd", "Pd", "S", "S", "S", "S", "Pd", "Pd", "S", "S", "S", "S", "Pd", "Pd", "S", "S", "S", "S", "S", "S", "S", "S", "S", "S", "S", "S", "Ta", "Ta", "Ta", "Ta", "Ta", "Ta", "Ta", "Ta", "Ta", "Ta", "S", "S", "S", "S", "S", "S", "S", "S", "S", "S", "S", "S", "S", "S", "S", "S", "S", "S", "S", "S", "Ta", "Ta", "Ta", "Ta", "Ta", "Ta", "Ta", "Ta", "Ta", "Ta", "S", "S", "S", "S", "S", "S", "S", "S", "S", "S"], "positions_A": [[-13.619, 3.234, 20.77], [-12.026, 5.979, 20.783], [-11.472, 3.833, 20.116], [-8.76, 6.588, 20.127], [-10.913, 7.195, 19.501], [-9.311, 4.429, 19.496], [-8.214, 3.21, 20.795], [-6.616, 5.978, 20.792], [-6.07, 3.828, 20.129], [-3.357, 6.602, 20.113], [-5.518, 7.199, 19.494], [-3.92, 4.44, 19.501], [-2.802, 3.222, 20.776], [-1.21, 5.999, 20.766], [-0.659, 3.85, 20.113], [2.053, 6.611, 20.117], [-0.094, 7.226, 19.49], [1.491, 4.462, 19.489], [-1.632, 2.849, 16.498], [-0.002, 0.072, 16.499], [-4.865, 2.85, 16.486], [-3.245, 0.095, 16.483], [-8.114, 2.848, 16.511], [-6.492, 0.082, 16.511], [-11.358, 2.86, 16.481], [-9.743, 0.092, 16.484], [-14.604, 2.835, 16.503], [-12.975, 0.086, 16.503], [-3.246, 1.937, 14.893], [-1.627, 4.699, 14.904], [-6.493, 1.931, 14.918], [-4.872, 4.702, 14.907], [-9.733, 1.94, 14.903], [-8.115, 4.698, 14.917], [-12.978, 1.938, 14.908], [-11.361, 4.701, 14.893], [-16.23, 1.927, 14.915], [-14.596, 4.688, 14.916], [-1.619, 2.848, 13.321], [0.002, 0.081, 13.329], [-4.877, 2.85, 13.322], [-3.249, 0.083, 13.316], [-8.109, 2.852, 13.329], [-6.495, 0.087, 13.33], [-11.358, 2.848, 13.316], [-9.73, 0.088, 13.32], [-14.606, 2.844, 13.329], [-12.987, 0.087, 13.323], [-1.622, 0.921, 10.346], [0.0, 3.684, 10.346], [-4.866, 0.921, 10.346], [-3.244, 3.684, 10.346], [-8.11, 0.921, 10.346], [-6.488, 3.684, 10.346], [-11.355, 0.921, 10.346], [-9.733, 3.684, 10.346], [-14.599, 0.921, 10.346], [-12.977, 3.684, 10.346], [-3.244, 1.842, 8.764], [-1.622, 4.605, 8.764], [-6.488, 1.842, 8.764], [-4.866, 4.605, 8.764], [-9.733, 1.842, 8.764], [-8.11, 4.605, 8.764], [-12.977, 1.842, 8.764], [-11.355, 4.605, 8.764], [-16.221, 1.842, 8.764], [-14.599, 4.605, 8.764], [-1.622, 0.921, 7.174], [0.0, 3.684, 7.174], [-4.866, 0.921, 7.174], [-3.244, 3.684, 7.174], [-8.11, 0.921, 7.174], [-6.488, 3.684, 7.174], [-11.355, 0.921, 7.174], [-9.733, 3.684, 7.174], [-14.599, 0.921, 7.174], [-12.977, 3.684, 7.174]]}}], "notes_on_the_results": {"notes": ["in the first cell, the contact's top layer has distorted, by up to 0.09 Å, as in a charge density wave that fits this cell or by the sheet's pull, while the slab's bottom was held flat, so the barriers and the step in the vacuum level include any change that this makes in the contact"]}, "run_times": ["starting structure from the learned potential PET-MAD, 2 runs (78 to 120 atoms): 41 to 44 s each on 16 vCPUs (AMD EPYC).", "r²SCAN+rVV10 relaxation in our DFT code (120 atoms): 918 s on 60 vCPUs (AMD EPYC).", "r²SCAN+rVV10 single point in our DFT code, 2 runs (78 to 120 atoms): 95 to 177 s each on 60 vCPUs (AMD EPYC, Intel Xeon).", "r²SCAN+rVV10 single points on the whole and its two parts in our DFT code (120 atoms): 159 s on 60 vCPUs (Intel Xeon).", "r²SCAN+rVV10 relaxation in our DFT code (78 atoms): 476 s on 16 vCPUs (AMD EPYC).", "r²SCAN+rVV10 single points on the whole and its two parts in our DFT code (78 atoms): 135 s on 16 vCPUs (AMD EPYC)."]}